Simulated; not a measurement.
{"film": "amorphous In–Ga oxide (In:Ga = 3:1)", "defect": "one H in an oxygen vacancy", "method": "Plane-wave PAW DFT in VASP 6.6.1, with the potentials In_d, Ga_d_GW, Zn, O and H, at 450 eV, in a periodic amorphous cell of about 72 metal atoms, made self-consistent at the one k-point (¼, ¼, ¼). Each run begins with a rough one in PBEsol, which in a charged cell gives a BRMIX warning, as it starts from neutral atoms. Every run is a single point at a structure that r²SCAN relaxed in our DFT code, in a cell that a learned potential had quenched. A defect's structure is a minimum from a search about one site. It needn't be the lowest there, nor its charge the stable one. The cell has one defect for about 100 O, and a uniform background cancels any charge. Its O are matched to the perfect film's by the least movement, which also names any vacant site, and a distance from the defect is from the nearest of that site and its H. r²SCAN and LAK are meta-GGAs, and HSE06 is a screened hybrid. A quadrupole coupling, as NMR sees it, is C_Q = eQV_zz/h, where V_zz is the largest principal value in size of the electric field gradient at the nucleus, with the atoms at rest and no spin. η is that tensor's asymmetry, from 0 to 1, and near 1 the sign of C_Q means little. Q is 2.85783 for ²H, −25.58 for ¹⁷O, 772 for ¹¹⁵In, 107 for ⁷¹Ga and 122 for ⁶⁷Zn, in mb (Pyykkö, Mol. Phys. 116, 1328, 2018), the last good to 8%. The cores are frozen, so their polarisation is left out. The atoms described are any H, any hydroxyl's O, the nearest metal to any H on metal and, where electrons are trapped, the nearby metal or pair of metals whose spheres gain most s electrons in r²SCAN. Beside an H, those must also match the metals that hold the electrons in our DFT code. If that leaves no O or no metal, the most changed one is added, which is that within 4 Å whose 1s level the defect moves most, up or down. In, Ga and Zn count as bonded to O within 2.65, 2.35 and 2.5 Å, and to H within 2.45, 2.2 and 2.25, and H to O within 1.3.", "film's_making": "The film is modelled by 8 cubic, periodic and stoichiometric cells of 180 atoms, with no surface and no hydrogen of their own. A learned potential cooled each from a melt, at 10 K/ps from 1,900 to 700 K, at no pressure. r²SCAN relaxed the cells to zero pressure, though a cube keeps a shear stress of about 1 GPa, and aged them: it put a vacancy (neutral, and +2) or a proton at each O, or a hydride beside each metal atom, relaxed, undid that and relaxed again, and kept any form that was over 0.04 eV lower with no O–O or metal–metal bond. A wider search can still find lower ones. A sputtered or ALD film isn't made so, and its structure may differ.", "known_errors": "Against PySCF's r²SCAN with all electrons in 11 small molecules, the gradients at In, Ga and Zn were on average 10 to 12% too small with the usual potentials, and 2 to 4% with semicore ones, which free the next s and p shells. With either they were about 4% too small at O, and 3% too large at H. In four cells of amorphous InGaZnO₄, semicore potentials raised In's by 10%, Ga's by 9% and Zn's by 4%. No value here is corrected for that. In five defects' cells with the usual potentials, a cutoff of 600 eV or four k-points moved an element's in r²SCAN by under 1% on average. No larger cell was tried, and no second code has repeated a film.", "lab_check": "Against seven measured couplings of Zn, Ga and O in crystalline oxides and hydroxides, r²SCAN's median miss was 20%, which misses our bar of 15%, LAK's 20% and HSE06's 18%. r²SCAN's were 20 to 26% too small at three Ga, 43% at the one Zn, and up to 17% too large at three O. With semicore potentials, which we tried afterwards, its median miss was 18%. We found none at In or H, or in a film.", "series": "Quadrupole couplings: single H atoms in oxygen vacancies in amorphous In–Ga oxide (In:Ga = 3:1)", "cell": {"name": "cell 4, site 122", "atoms_with_no_defect": "In54 Ga18 O108", "side_Å": 13.26, "film's_density_g/cm³": 6.51}, "charge": "−1", "hydrogen_is": "H on metal", "metals_about_the_vacant_site_in_the_perfect_film": "In3Ga", "atoms_within_4_Å_of_the_defect_or_described_below,_by_their_numbers_in_this_cell,_xyz_in_Å": "the vacant site: 0.09 0.68 -3.49; H 179: 0.00 0.00 0.00; Ga 65: 0.62 1.13 -2.37; In 49: -1.48 0.51 -4.03; In 37: 1.19 -0.15 1.31; O 146: 0.62 -0.73 -2.36; In 11: -1.89 -1.07 -0.91; O 136: 2.12 0.53 -5.01; In 9: 0.71 1.93 -5.67; O 100: -0.29 -1.25 -5.19; In 30: 1.56 -1.36 -4.25; O 157: -2.42 1.01 -0.50; O 109: -0.45 -2.56 -0.62; Ga 69: -2.06 0.86 1.50; O 119: -2.12 -1.12 1.35; O 72: -0.44 0.41 2.73; O 143: 2.47 1.31 -2.07; O 152: 0.19 2.62 -1.30; O 126: 2.09 1.83 1.03; In 45: 1.56 -2.24 -1.19; O 153: 2.86 -0.91 0.08; O 178: -2.32 -1.11 -2.97; O 131: 1.37 3.44 -4.00; O 81: -1.17 2.86 -5.53; O 162: 0.90 -2.12 2.30; O 147: -1.38 2.66 1.44; O 150: -2.40 0.13 -5.88; O 98: -3.26 1.83 -3.62; In 22: -1.74 3.13 -0.58; In 15: -0.97 -1.63 3.15; Ga 59: 3.60 0.50 -0.88; O 163: -0.03 0.76 5.91; Ga 60: 0.25 4.55 -3.00; In 36: 1.77 3.50 -0.11; Ga 70: -1.09 -0.83 6.32; O 75: 2.74 -0.15 2.89", "about_this_form": ["Its H is bonded as at charge +1, and metals nearby trap the two further electrons. Except in Ga-rich films with no In, such forms nearly always lie over their site's form at +1 in HSE06, even with the Fermi level at the conduction edge."], "nuclei": [{"nucleus": "²H of atom 179", "is": "an H on metal", "neighbours_(and_how_many_O_each_metal_has)": "In at 1.78 Å (5 O), In at 2.36 Å (5 O); nearest O at 2.54 and 2.67 Å", "C_Q_MHz": {"r²SCAN": 0.056, "LAK": 0.058, "HSE06": 0.057}, "η": {"r²SCAN": 0.09, "LAK": 0.09, "HSE06": 0.08}}, {"nucleus": "¹⁷O of atom 146", "is": "the most changed O within 4 Å", "neighbours_(and_how_many_O_each_metal_has)": "Ga at 1.86 Å (3 O), In at 2.13 Å (5 O), In at 2.21 Å (5 O)", "from_the_defect_Å": 1.88, "in_the_perfect_film": "Ga at 1.85 Å (4 O), In at 2.17 Å (6 O), In at 2.31 Å (5 O), In at 2.32 Å (6 O)", "moved_from_there_Å": 1.85, "in_the_perfect_film_in_r²SCAN": {"C_Q_MHz": -2.52, "η": 0.54}, "C_Q_MHz": {"r²SCAN": 4.01, "LAK": 3.71, "HSE06": 4.14}, "η": {"r²SCAN": 0.94, "LAK": 0.95, "HSE06": 0.89}}, {"nucleus": "¹¹⁵In of atom 37", "is": "the nearest metal to an H on metal", "neighbours": "O at 2.19, 2.21, 2.21, 2.22 and 2.23 Å; H at 1.78 Å; nearest metal In at 3.11 Å", "from_the_defect_Å": 1.78, "in_the_perfect_film": "O at 2.13, 2.15, 2.17, 2.17, 2.20 and 2.22 Å; nearest metal In at 3.06 Å", "moved_from_there_Å": 0.11, "in_the_perfect_film_in_r²SCAN": {"C_Q_MHz": 72, "η": 0.67}, "C_Q_MHz": {"r²SCAN": -266, "LAK": -265, "HSE06": -276}, "η": {"r²SCAN": 0.34, "LAK": 0.34, "HSE06": 0.35}}, {"nucleus": "¹¹⁵In of atom 49", "is": "a metal with a share of the trapped electrons", "neighbours": "O at 2.11, 2.11, 2.26 and 2.42 Å; nearest metal Ga at 2.74 Å", "from_the_defect_Å": 1.66, "in_the_perfect_film": "O at 2.08, 2.08, 2.11, 2.11, 2.45 and 2.51 Å; nearest metal Ga at 3.17 Å", "moved_from_there_Å": 0.45, "s_electrons_gained_in_r²SCAN": 0.12, "in_the_perfect_film_in_r²SCAN": {"C_Q_MHz": -148, "η": 0.16}, "C_Q_MHz": {"r²SCAN": -279, "LAK": -296, "HSE06": -303}, "η": {"r²SCAN": 0.65, "LAK": 0.61, "HSE06": 0.61}}, {"nucleus": "⁷¹Ga of atom 65", "is": "a metal with a share of the trapped electrons", "neighbours": "O at 1.86, 1.88 and 1.89 Å; nearest metal In at 2.74 Å", "from_the_defect_Å": 1.31, "in_the_perfect_film": "O at 1.82, 1.83, 1.85 and 1.85 Å; nearest metal Ga at 3.25 Å", "moved_from_there_Å": 0.55, "s_electrons_gained_in_r²SCAN": 0.06, "in_the_perfect_film_in_r²SCAN": {"C_Q_MHz": 8.6, "η": 0.89}, "C_Q_MHz": {"r²SCAN": 35.8, "LAK": 36.2, "HSE06": 36.4}, "η": {"r²SCAN": 0.32, "LAK": 0.27, "HSE06": 0.34}}], "other_atoms_within_4_Å": {"columns": "the atom (and its neighbours), its distance from the defect in Å, C_Q in MHz in the perfect film in r²SCAN, the same here in r²SCAN, LAK and HSE06, and η here in r²SCAN", "rows": ["In 11 (5 O and 1 H, was 6 O) 2.36 114 168 168 176 0.48", "O 136 (In3) 2.55 5.91 5.87 5.42 6.14 0.16", "In 9 (5 O, was 6 O) 2.59 -225 -149 -149 -158 0.85", "O 100 (In3Ga) 2.61 3.77 2.73 2.53 2.94 0.62", "In 30 (5 O) 2.63 353 -193 -191 -202 0.69", "O 157 (In3Ga) 2.67 3.34 3.28 3.10 3.45 0.34", "O 109 (In2Ga) 2.67 4.80 5.55 5.12 5.79 0.32", "Ga 69 (5 O) 2.69 16.0 15.6 15.7 16.2 0.92", "O 119 (In3Ga) 2.75 2.96 3.35 3.18 3.51 0.49", "O 72 (In2Ga2) 2.79 -2.70 -2.18 -2.12 -2.22 0.65", "O 143 (InGa2) 2.84 5.81 5.70 5.39 5.88 0.82", "O 152 (In2Ga) 2.92 3.39 4.31 4.05 4.48 0.69", "O 126 (In3) 2.96 5.66 4.77 4.40 5.02 0.25", "In 45 (5 O) 2.98 273 373 371 392 0.41", "O 153 (In3Ga) 3.00 2.88 2.91 2.79 2.99 0.10", "O 178 (In4) 3.04 -2.03 2.03 1.80 2.22 0.61", "O 131 (In3Ga) 3.09 -3.00 -2.71 -2.69 -2.71 0.37", "O 81 (In3, was In4) 3.24 4.56 5.42 5.03 5.72 0.63", "O 162 (In4, was In3) 3.26 3.80 -2.92 -2.75 -3.07 0.51", "O 147 (In2Ga) 3.32 4.55 4.57 4.24 4.76 0.62", "O 150 (In2Ga) 3.50 5.80 5.59 5.19 5.85 0.37", "O 98 (In4, was In3) 3.54 3.85 -2.54 -2.48 -2.67 0.55", "In 22 (6 O) 3.62 -136 -121 -121 -129 0.21", "In 15 (6 O) 3.67 131 152 151 158 0.94", "Ga 59 (4 O) 3.74 19.8 21.4 21.5 22.1 0.75", "O 163 (InGa2) 3.87 5.74 5.80 5.41 6.03 0.29", "Ga 60 (4 O) 3.90 -13.4 -14.4 -14.5 -14.8 0.70", "In 36 (5 O) 3.93 133 -153 -151 -160 0.26", "Ga 70 (6 O, was 5 O) 3.95 11.9 -4.5 -4.6 -4.6 0.36", "O 75 (In4) 3.98 -1.97 1.63 1.53 1.71 0.89"]}, "run_times": ["r²SCAN ground state, with core levels and field gradients, in VASP, 2 runs (180 atoms): 552 to 809 s each on 16 vCPUs (AMD EPYC).", "LAK ground state, with core levels and field gradients, in VASP (180 atoms): 818 s on 16 vCPUs (Intel Xeon).", "HSE06 ground state, with core levels and field gradients, in VASP (180 atoms): 3,454 s on 16 vCPUs (AMD EPYC)."]}